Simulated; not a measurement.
{"series": "Core levels after a step on hydroxylated α-Al₂O₃(0001), with 15.3 bridging OH per nm²: first a precursor of Si binds at O–H and loses Cl as HCl; and in this step the grafted group loses Cl as HCl to another O–H", "what_changes": "the rest of the precursor", "about": "These values are gathered from the members' own records, and the series may have further members that aren't given here. A pair of members is compared in the methods that have both. The methods disagree on it if two put it in opposite orders, each by more than any stated margin, and it's otherwise too close to tell if one is within that margin. Signs are counted likewise. A percentage is null where the mean size is within the margin. Agreement between methods doesn't show that they're right.", "quantities": [{"quantity": "Si 2p3/2 binding energy from the clean face's vacuum level, in eV", "methods_and_checks": ["Plane-wave PAW DFT in VASP 6.6.1, as the difference of total energies with and without a core hole, corrected on a surface for the hole's periodic images. Each functional takes the same structure, which r²SCAN+rVV10 in our DFT code relaxed, mostly from a learned potential's proposal. Each element's binding energies are tied to one measured line, so the functionals' agreement on their size shows little, and it's their changes between members that test them. The runs have a frozen core, and on our test molecules r²SCAN's 2p shifts of Al, Si, P and S were on average 6 to 7% larger than all-electron PySCF's, by up to 0.6 eV, and some metals' were off by as large a share or more. A small shift whose initial- and final-state parts nearly cancel can be off by a larger one. A member with unlike atoms of an element gives the sort that its note names. Unless the quantity names an element, that atom can be of another element from one member to the next, as the one that binds comes first. Outside metals each face has its own zero, its vacuum level, so a change of binding energy between faces includes that of their potentials, and spectra wouldn't show it as it stands. Members can differ in their site and coverage, and their own records have the known errors."], "members": [{"member": "SiCl₄", "note": "2p3/2 of Si in Cl2Si, bonded to 2 Cl, and to 3 O of the surface; its sort is unchecked against measurements", "r²SCAN": 106.96, "HSE06": 107.02, "PBEsol": 106.73}, {"member": "SiHCl₃", "note": "2p3/2 of Si in ClHSi, bonded to H and Cl, and to 2 O of the surface; its sort is unchecked against measurements", "r²SCAN": 106.19, "HSE06": 106.24, "PBEsol": 106.02}, {"member": "Si₂Cl₆", "note": "2p3/2 of Si in Cl4Si2, bonded to Cl and Si, and to 2 O of the surface; its own record has a doubt; its sort is unchecked against measurements", "r²SCAN": 106.14, "HSE06": 106.22, "PBEsol": 106.01}], "agreement": {"margin": 0.1, "all methods": {"on_each_member's_sign": {"agree": 3, "disagree": 0}, "on_each_pair's_order": {"agree": 2, "disagree": 0, "too_close_to_tell": 1}}, "HSE06 against r²SCAN": {"on_each_member's_sign": {"agree": 3, "disagree": 0}, "on_each_pair's_order": {"agree": 2, "disagree": 0, "too_close_to_tell": 1}, "mean_difference": 0.0633, "mean_absolute_difference_as_percent_of_the_mean_size": 0.1, "mean_absolute_difference_in_changes_between_members_as_percent_of_their_mean_size": 3.7}, "PBEsol against r²SCAN": {"on_each_member's_sign": {"agree": 3, "disagree": 0}, "on_each_pair's_order": {"agree": 2, "disagree": 0, "too_close_to_tell": 1}, "mean_difference": -0.177, "mean_absolute_difference_as_percent_of_the_mean_size": 0.2, "mean_absolute_difference_in_changes_between_members_as_percent_of_their_mean_size": 12.2}}}, {"quantity": "Cl 2p3/2 binding energy from the clean face's vacuum level, in eV", "methods_and_checks": ["Plane-wave PAW DFT in VASP 6.6.1, as the difference of total energies with and without a core hole, corrected on a surface for the hole's periodic images. Each functional takes the same structure, which r²SCAN+rVV10 in our DFT code relaxed, mostly from a learned potential's proposal. Each element's binding energies are tied to one measured line, so the functionals' agreement on their size shows little, and it's their changes between members that test them. The runs have a frozen core, and on our test molecules r²SCAN's 2p shifts of Al, Si, P and S were on average 6 to 7% larger than all-electron PySCF's, by up to 0.6 eV, and some metals' were off by as large a share or more. A small shift whose initial- and final-state parts nearly cancel can be off by a larger one. A member with unlike atoms of an element gives the sort that its note names. Unless the quantity names an element, that atom can be of another element from one member to the next, as the one that binds comes first. Outside metals each face has its own zero, its vacuum level, so a change of binding energy between faces includes that of their potentials, and spectra wouldn't show it as it stands. Members can differ in their site and coverage, and their own records have the known errors."], "members": [{"member": "SiCl₄", "note": "2p3/2 of Cl in Cl2Si, bonded to Si; the mean of 1 at 202.64 and 1 at 203.40 in r²SCAN; its sort is unchecked against measurements", "r²SCAN": 203.02, "HSE06": 202.98, "PBEsol": 203.05}, {"member": "SiHCl₃", "note": "2p3/2 of Cl in ClHSi, bonded to Si; its sort is unchecked against measurements", "r²SCAN": 203.06, "HSE06": 203.03, "PBEsol": 203.09}, {"member": "Si₂Cl₆", "note": "2p3/2 of Cl in Cl4Si2, bonded to Si; the mean of 1 at 203.57 and 3 at 204.39 in r²SCAN; its own record has a doubt; its sort is unchecked against measurements", "r²SCAN": 204.18, "HSE06": 204.17, "PBEsol": 204.14}], "agreement": {"margin": 0.1, "all methods": {"on_each_member's_sign": {"agree": 3, "disagree": 0}, "on_each_pair's_order": {"agree": 2, "disagree": 0, "too_close_to_tell": 1}}, "HSE06 against r²SCAN": {"on_each_member's_sign": {"agree": 3, "disagree": 0}, "on_each_pair's_order": {"agree": 2, "disagree": 0, "too_close_to_tell": 1}, "mean_difference": -0.0267, "mean_absolute_difference_as_percent_of_the_mean_size": 0.0, "mean_absolute_difference_in_changes_between_members_as_percent_of_their_mean_size": 2.6}, "PBEsol against r²SCAN": {"on_each_member's_sign": {"agree": 3, "disagree": 0}, "on_each_pair's_order": {"agree": 2, "disagree": 0, "too_close_to_tell": 1}, "mean_difference": 0.00667, "mean_absolute_difference_as_percent_of_the_mean_size": 0.0, "mean_absolute_difference_in_changes_between_members_as_percent_of_their_mean_size": 6.0}}}, {"quantity": "shift from the substrate's own line, of a surface atom that the species has changed, in eV", "methods_and_checks": ["Plane-wave PAW DFT in VASP 6.6.1, as the difference of total energies with and without a core hole, corrected on a surface for the hole's periodic images. Each functional takes the same structure, which r²SCAN+rVV10 in our DFT code relaxed, mostly from a learned potential's proposal. Each element's binding energies are tied to one measured line, so the functionals' agreement on their size shows little, and it's their changes between members that test them. The runs have a frozen core, and on our test molecules r²SCAN's 2p shifts of Al, Si, P and S were on average 6 to 7% larger than all-electron PySCF's, by up to 0.6 eV, and some metals' were off by as large a share or more. A small shift whose initial- and final-state parts nearly cancel can be off by a larger one. A member with unlike atoms of an element gives the sort that its note names. Unless the quantity names an element, that atom can be of another element from one member to the next, as the one that binds comes first. Outside metals each face has its own zero, its vacuum level, so a change of binding energy between faces includes that of their potentials, and spectra wouldn't show it as it stands. Members can differ in their site and coverage, and their own records have the known errors."], "members": [{"member": "SiCl₄", "note": "1s of surface O bonded to 2 Al, and to Si of the species; its sort is unchecked against measurements", "r²SCAN": 0.71, "HSE06": 0.71, "PBEsol": 0.67}, {"member": "SiHCl₃", "note": "1s of surface O bonded to 2 Al, and to Si of the species; its sort is unchecked against measurements", "r²SCAN": 0.9, "HSE06": 0.89, "PBEsol": 0.84}, {"member": "Si₂Cl₆", "note": "1s of surface O bonded to 2 Al, and to Si of the species; its own record has a doubt; its sort is unchecked against measurements", "r²SCAN": 0.82, "HSE06": 0.83, "PBEsol": 0.78}], "agreement": {"margin": 0.1, "all methods": {"on_each_member's_sign": {"agree": 3, "disagree": 0}, "on_each_pair's_order": {"agree": 2, "disagree": 0, "too_close_to_tell": 1}}, "HSE06 against r²SCAN": {"on_each_member's_sign": {"agree": 3, "disagree": 0}, "on_each_pair's_order": {"agree": 2, "disagree": 0, "too_close_to_tell": 1}, "mean_difference": 0.0, "mean_absolute_difference_as_percent_of_the_mean_size": 0.8, "mean_absolute_difference_in_changes_between_members_as_percent_of_their_mean_size": 10.5}, "PBEsol against r²SCAN": {"on_each_member's_sign": {"agree": 3, "disagree": 0}, "on_each_pair's_order": {"agree": 2, "disagree": 0, "too_close_to_tell": 1}, "mean_difference": -0.0467, "mean_absolute_difference_as_percent_of_the_mean_size": 5.8, "mean_absolute_difference_in_changes_between_members_as_percent_of_their_mean_size": 10.5}}}]}